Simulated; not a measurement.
{"formula": "La2MgPd3Ga4", "space_group": "P-4m2", "property": "relaxed structure and formation energy", "method": {"name": "r²SCAN", "program": "dft", "known_error": "On alloys and other crystals with few anions or none in our tests, it missed measured formation enthalpies by 0.05 eV per atom and volumes by 1.5% on average. Its competing phases and elements may have used any of our builds. Put on one zero, their energies agreed within 0.13 meV per atom in nine of ten, but about one magnetic run in fifty ended in another state."}, "notes": ["A learned potential took the relaxation's first steps, and DFT finished it. No distortion of lower symmetry was looked for, except any that an order of spins or orbitals brings, so the crystal may be unstable against one.", "The hull is built from a list of measured and predicted phases of these elements, in the same method. Most of those were relaxed by a learned potential and then loosely by DFT, which in a few left the potential's cell as it was.", "In our tests the cohesive energies of 22 transition metals missed by 0.4 eV per atom on average, and a compound carries its elements' errors in proportion.", "The states at the Fermi level are averaged over about 0.1 eV.", "A label such as Pd1 counts that element's sites, in the structure's order.", "Our list of phases has no other structure of this formula, so none was compared."], "structure": {"cell": {"a": 4.302, "c": 10.955}, "sites": [["La", "2g", 0, 0.5, 0.2634], ["Mg", "1a", 0, 0, 0], ["Pd", "1b", 0.5, 0.5, 0], ["Pd", "2g", 0, 0.5, 0.6258], ["Ga", "1c", 0.5, 0.5, 0.5], ["Ga", "1d", 0, 0, 0.5], ["Ga", "2g", 0, 0.5, 0.8547]], "relaxed_in": "r²SCAN", "before_relaxation": {"source": "a calculated one from the Alexandria database", "space_group": "P-4m2", "cell": {"a": 4.308, "c": 11.1}, "sites": [["La", "2g", 0, 0.5, 0.2654], ["Mg", "1a", 0, 0, 0], ["Pd", "1b", 0.5, 0.5, 0], ["Pd", "2g", 0, 0.5, 0.6275], ["Ga", "1c", 0.5, 0.5, 0.5], ["Ga", "1d", 0, 0, 0.5], ["Ga", "2g", 0, 0.5, 0.8546]]}}, "values": {"formation_energy_eV_per_atom": -0.766, "energy_above_hull_meV_per_atom": 61, "cohesive_energy_eV_per_atom": 4.09, "band_gap_eV": 0.0, "states_at_fermi_level_per_eV_per_atom": 0.61, "unenhanced_sommerfeld_coefficient_mJ_per_K2_per_mol_of_atoms": 1.45, "density_g_per_cm3": 7.37, "volume_Å3_per_atom": 20.28, "magnetic_order": "none", "dimensions_of_bonding": 3, "is_polar": false, "nearest_neighbours_Å": {"Pd–Ga": 2.51, "Mg–Ga": 2.68, "La–Pd": 3.28}, "neighbours": {"La": "6 Pd (4 at 3.28 and 2 at 3.60 Å), 8 Ga (4 at 3.31 and 4 at 3.37 Å) and 2 Mg at 3.60 Å", "Mg": "4 Ga at 2.68 Å, 4 Pd at 3.04 Å and 4 La at 3.60 Å [distorted cuboctahedron]", "Pd1": "4 Ga at 2.68 Å, 4 Mg at 3.04 Å and 4 La at 3.60 Å [distorted cuboctahedron]", "Pd2": "5 Ga (1 at 2.51 and 4 at 2.55 Å) and 4 La at 3.28 Å", "Ga1 and Ga2": "4 Pd at 2.55 Å, 4 Ga at 3.04 Å and 4 La at 3.37 Å [distorted cuboctahedron]", "Ga3": "3 Pd (1 at 2.51 and 2 at 2.68 Å), 2 Mg at 2.68 Å and 4 La at 3.31 Å"}, "lowest_mixture_of_other_formulas": [{"formula": "La2Pd3Ga5", "space_group": "Ibam", "share_of_atoms": 0.5, "formation_energy_eV_per_atom": -0.854, "structure_is_from": "Alexandria"}, {"formula": "MgPd", "space_group": "Pm-3m", "share_of_atoms": 0.2, "formation_energy_eV_per_atom": -0.717, "structure_is_from": "the Materials Project"}, {"formula": "LaGa2", "space_group": "P6/mmm", "share_of_atoms": 0.15, "formation_energy_eV_per_atom": -0.819, "structure_is_from": "the Materials Project"}, {"formula": "LaPdGa", "space_group": "Pnma", "share_of_atoms": 0.15, "formation_energy_eV_per_atom": -0.89, "structure_is_by_analogy": true}], "energy_above_that_mixture_meV_per_atom": 61}, "notes_on_the_results": {"notes": ["The formation energy is relative to double hcp La, hcp Mg, fcc Pd (ferromagnetic in r²SCAN, unlike the real metal; the moments lower that metal by about 10 meV per Pd atom) and α-Ga.", "No lower state came from starting with parallel or opposed spins."]}, "run_times": {"relaxation_and_ground_state": ["The learned potential PET-MAD, first guess at the structure, which DFT may not use (10 atoms): 15 s on 4 vCPUs (AMD EPYC).", "r²SCAN single point, 8 runs (10 atoms): from 11 s (192 k-points, light settings) to 30 s (192 k-points, spin-polarised, light settings) on 4 vCPUs (AMD EPYC), summing to 2.9 min.", "r²SCAN single point, 4 runs (20 atoms, spin-polarised, light settings): from 17 s to 30 s (both of those: 96 k-points) on 16 vCPUs (AMD EPYC), summing to 86 s.", "r²SCAN relaxation (10 atoms, 196 k-points, 4 steps): 7 s on 16 vCPUs (AMD EPYC).", "r²SCAN single point with band energies (10 atoms, 256 k-points, bands at 121 k-points): 14 s on 16 vCPUs (AMD EPYC).", "Together these used 41 vCPU-minutes."]}}